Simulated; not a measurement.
{"formula": "VCoNiZn", "space_group": "F-43m", "property": "magnetic ground state among collinear orders", "method": {"name": "r²SCAN", "program": "dft", "known_error": "On metals of V to Ni other than oxides and halides in our tests, it told rightly whether a magnet has a net moment or is an antiferromagnet in 82 of 96, made strong magnets' net moments 14% too large on average, and gave moments to 13 of 22 that have no magnetic order. Its competing phases and elements may have used any of our builds. Put on one zero, their energies agreed within 0.13 meV per atom in nine of ten, but about one magnetic run in fifty ended in another state."}, "notes": ["The moments are spins alone, and a site's is that within a sphere whose radius is about 0.4 of its atom's shortest bond.", "The polarisation is averaged over about 0.1 eV.", "r²SCAN puts the magnetic metals Cr, Fe and Co too low in energy beside many of their compounds, so one that has been made can seem unstable, most of all where that element is among its competing phases.", "In our tests r²SCAN made most magnetic metals' net moments too large, a few by over half. A weak moment can be several times too large, and even a large one may not be real."], "caution": "Some of these results are doubtful; see the notes after them.", "structure": {"cell": {"a": 5.72}, "sites": [["V", "4a", 0, 0, 0], ["Co", "4c", 0.25, 0.25, 0.25], ["Ni", "4d", 0.75, 0.75, 0.75], ["Zn", "4b", 0.5, 0.5, 0.5]], "relaxed_in": "r²SCAN", "starting_structure": "a calculated one from the Alexandria database"}, "values": {"magnetic_order": "ferromagnetic", "kind_of_order_is_decided_in_this_method": true, "net_moment_μB_per_formula_unit": 2.0, "magnetisation_T": 0.5, "site_moments_μB": {"V": 0.29, "Co": 1.32, "Ni": 0.51}, "spin_polarisation_at_fermi_level_percent": 98, "whole_band_gap_of_the_insulating_spin_eV": 0.29, "list_of_orders": [{"order": "parallel spins", "energy_meV_per_magnetic_atom": 0}, {"order": "spins opposed in 2/3 of the Co–Co pairs at 4.05 Å (1.6 μB on Co and no moment on Ni)", "energy_meV_per_magnetic_atom": 18.8}, {"order": "spins opposed in 1/6 of the Co–Ni pairs at 2.86 Å and 1/3 of the Co–Co pairs at 4.05 Å (0.3 μB on Ni)", "energy_meV_per_magnetic_atom": 27}]}, "ground_state": {"method": "r²SCAN", "program": "dft", "energy_above_hull_meV_per_atom": 25}, "notes_on_the_results": {"notes": ["By their coarse meshes of k-points, the list's energies can be several meV off.", "This is the lowest state found from eight collinear starts. The list's distances and energies, per Co or Ni atom, are from rougher runs with fewer k-points, on the structure relaxed from parallel spins. With the full k-points, and relaxed only where that promised a gain, the best other state lies 18.8 meV per Co or Ni atom higher. The list leaves out further states, from +32 up.", "It is a half-metal, with its gap in the minority spin."]}}